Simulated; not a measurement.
{"property": "adsorption energy", "adsorbate": "HNEt2", "adsorbate_name": "diethylamine", "adsorbate_formula": "C4H11N", "surface": "TiN(111), with a full layer of NH in the places of the next N", "series": ["Adsorption of the secondary amines on TiN(111), with a full layer of NH in the places of the next N, changing the alkyl groups"], "definition": "The energy of the slab with one adsorbate, less those of the relaxed clean slab and the free adsorbate, so that a negative one means binding. It has no zero-point, thermal or spin–orbit term.", "method": "Plane-wave PAW DFT, with a dipole correction and Gaussian smearing of 0.2 eV, extrapolated to none. r²SCAN+rVV10 relaxed the slabs at a cutoff of 570 eV with a shifted 2×2 mesh, and their energies are single points with a shifted 3×3 mesh. rev-vdW-DF2 and vdW-DF2 each relaxed the lowest structure and its references again, with no search of its own (so a looser form may be lower in it) and with the slab scaled to its own lattice, at 510 eV (570 for vdW-DF2). The free adsorbate is in a box, at Γ with 0.01 eV of smearing, relaxed from a conformer that the learned potential OrbMol chose. The DFT code's cutoffs are the middle of a smooth edge, and its single points have its search for lower electronic states. The slab's runs have no spin.", "slab": "The slab was cut from the bulk crystal, with 7 atomic layers, of which 4 are Ti. The lowest 3 are held at the bulk's places. A held layer of O covers its back. Its cell has 48 Ti, 48 N, 12 H and 12 O, and one adsorbate on one side, which is 1.08 per nm².", "search": "The learned potential PET-MAD with D3 and another learned potential proposed poses from 240 starts and 48 further moves. DFT took a few steps in 10 trials, and went on to relax 4. The search was for the whole molecule, and didn't look for its reactions, whose products may lie much lower. Starts were put in contact, so a barrier may lie between the gas and a structure here.", "known_errors": "This sort of face wasn't checked against measurements. On others r²SCAN+rVV10 mostly bound small adsorbates too strongly, with mean errors of 23% for atoms, radicals and CO on bare metals, 31% for other molecules there and 41% on bare conducting compounds. Against the RPA on its own structures, on Cu, Ru, Mo and TiN, r²SCAN+rVV10 bound molecules more strongly by 0.42 eV on average (44%, in 38 cases), and atoms and radicals by 0.45 eV (12%, in 17). rev-vdW-DF2 did so by 21% and 13%. In 70 random cases, two searches that were at least as thorough as this one differed by over 0.05 eV in five (by up to 1.2 eV, or about 50%), and in a sixth only one of them found a minimum with the molecule whole. So a lower structure is missed in a few per cent or more. In 25 cases, 1.3 to 2 times the area moved the energy by 0.02 eV on average (1%), and 0.19 at most. On ten metallic faces two more held layers moved CO's and O's energies by 0.06 eV on average (2%), and by 0.13 at most.", "notes": ["The full, ordered layer is an idealised ending."], "adsorption_energy_eV": {"r²SCAN+rVV10": -0.53, "rev-vdW-DF2": -0.45, "vdW-DF2": -0.46}, "agreement": "The 3 functionals agree on the sign. They span 0.08 eV, or 15% of r²SCAN+rVV10's value.", "log10_of_the_desorption_rate_per_s": {"about": "Only an estimate, which takes the binding energy for the barrier. Its prefactor of 1e16 per second is assumed, and could be off by two or three powers of ten. Each 0.1 eV of error in the energy is about another, and r²SCAN+rVV10 mostly binds too strongly, so the true rate is probably higher, and may lie outside the range. A reaction may come first.", "150 °C": {"r²SCAN+rVV10": 10, "range_over_the_functionals": [10, 11]}, "300 °C": {"r²SCAN+rVV10": 11, "range_over_the_functionals": [11, 12]}}, "in_r²SCAN+rVV10": {"geometry": {"about": "A bond here is a distance within 0.4 Å of the sum of two covalent radii, or 0.3 Å with H.", "binding": "No atom of it is within bonding distance of the surface, and it has no ordinary hydrogen bond.", "pair_that_comes_nearest_to_a_bond_ang": {"adsorbate H to surface H": 2.03}, "height_of_its_lowest_N_over_the_outermost_N_ang": 3.24, "largest_move_in_the_slab_but_for_H_ang": {"Ti": 0.02}, "shortest_distance_to_its_periodic_images_ang": 4.97}, "parts_of_the_energy_eV": {"straining_the_slab": 0.02, "straining_the_adsorbate": 0.01, "between_its_periodic_images_without_the_slab": -0.01, "joining_the_two_in_those_shapes": -0.55}, "rVV10's_term_within_the_whole_eV": -0.37, "bader_charges_e": {"net_on_the_adsorbate's_atoms": -0.01}, "dipole_of_the_free_adsorbate_debye": 0.85, "work_function_clean_and_covered_eV": [2.49, 2.77], "other_relaxed_structures": [{"binding": "No atom of it is within bonding distance of the surface. It accepts 1 hydrogen bond.", "energy_from_the_same_zero_eV": -0.52}], "structure": {"about": "In Å, from the slab's nearest atom, with z along the outward normal.", "cell_ang": [[10.347, 0.0, 0.0], [-5.174, 8.961, 0.0], [0.0, 0.0, 31.0]], "adsorbate": ["C -0.07 -1.81 2.33", "C 1.44 -1.94 2.42", "N 2.10 -0.65 2.23", "C 3.54 -0.72 2.42", "C 4.18 0.65 2.33", "H -0.43 -1.08 3.06", "H -0.38 -1.48 1.33", "H -0.55 -2.77 2.52", "H 1.72 -2.30 3.42", "H 1.79 -2.70 1.70", "H 1.90 -0.31 1.29", "H 4.03 -1.41 1.70", "H 3.72 -1.14 3.42", "H 5.26 0.59 2.52", "H 4.05 1.08 1.33", "H 3.74 1.33 3.06"], "nearest_atoms_of_the_slab": ["H 0.00 0.00 0.00", "H 2.58 1.49 0.00", "H 2.69 -1.68 0.00", "H 0.05 -3.14 0.01", "H 5.27 -0.13 0.01", "H 5.24 2.90 0.01", "H -2.55 -1.60 0.01", "H 5.23 -3.10 0.01", "H 2.65 -4.59 0.01", "N 2.65 -1.59 -1.01", "N 2.64 1.40 -1.01", "N 0.06 -0.09 -1.01", "N 0.06 -3.08 -1.01", "N 5.24 -0.10 -1.01", "N -2.53 -1.59 -1.01", "N 5.24 2.90 -1.01", "N 2.65 -4.57 -1.01", "N 5.23 -3.08 -1.01", "Ti 3.51 -0.09 -2.06", "Ti 0.92 -1.58 -2.06", "H 7.81 1.39 0.01", "H -2.53 -4.58 0.01"]}}, "as_the_other_functionals_relaxed_it": {"rev-vdW-DF2": {"lattice_longer_by_percent": 0.1, "distance_from_its_H_to_H_ang": 2.1}, "vdW-DF2": {"lattice_longer_by_percent": 2.5, "distance_from_its_H_to_H_ang": 2.21}}, "orbital_levels_from_the_vacuum_eV": {"about": "An empty level within 1.2 eV of the vacuum is left out.", "r²SCAN+rVV10": {"free_adsorbate": {"highest_filled": -5.28}}}, "runs_below": "They are those on the slab with its adsorbate, and any that ran out of memory. The references' had like inputs, and are left out with their warnings. The first steps were stopped after six on purpose, which the DFT code can call a failure.", "run_times": ["relaxations with a learned potential, and not DFT (136 atoms): 37 s on one shared H100.", "search for poses with the learned potential PET-MAD-S 1.6.0 and D3 (136 atoms): 1,195 s on 16 vCPUs (AMD EPYC).", "r²SCAN+rVV10 first steps from several poses in the DFT code, 3 runs (136 atoms): 1,222 to 1,373 s each on 8 vCPUs (AMD EPYC, Intel Xeon).", "r²SCAN+rVV10 relaxation, 3 runs (136 atoms): 65 to 586 s each on 8 vCPUs (AMD EPYC, Intel Xeon).", "run in the DFT code that needed more memory, 2 runs: 398 to 813 s each on 8 vCPUs (AMD EPYC, Intel Xeon).", "r²SCAN+rVV10 single point (136 atoms): 1,162 s on 16 vCPUs (Intel Xeon).", "r²SCAN+rVV10 single point, 3 runs (136 atoms): 577 to 692 s each on 8 vCPUs (AMD EPYC, Intel Xeon).", "rev-vdW-DF2 relaxation (136 atoms): 828 s on 8 vCPUs (AMD EPYC).", "rev-vdW-DF2 single point (136 atoms): 226 s on 8 vCPUs (Intel Xeon).", "vdW-DF2 relaxation (136 atoms): 876 s on 8 vCPUs (Intel Xeon).", "vdW-DF2 single point (136 atoms): 72 s on 16 vCPUs (AMD EPYC)."]}